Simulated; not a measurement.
{"formula": "Ca2CuAu3Sn4", "space_group": "P-4m2", "property": "optical response and colour of a metal", "method": {"name": "r²SCAN", "program": "dft", "known_error": "In our tests on 21 metals, its reflectance near 633 nm missed the measured one by 4 percentage points in the median, but by 19 to 28 in copper, TiN and AuAl₂, and in an earlier test by 38 in VN."}, "notes": ["The spectrum is that of independent particles, without local fields or spin–orbit coupling. The free electrons' damping isn't calculated, but taken as 0.1 eV. The transitions between bands are smeared by 0.1 eV, and their lifetimes, which would smooth peaks and dips, are left out.", "A reflectance is a flat surface's at normal incidence, and the colour is that of its mirror reflection in daylight. They and ε are means over polarisations. The film is free-standing and has that mean ε, and the sunlight is AM1.5G. The sphere is far smaller than the wavelength, and a value for a range is a mean over photon energy. The dip is the lowest clear local minimum from 390 to 750 nm, and its place is only rough.", "r²SCAN puts the filled d bands of Au too high, so any transitions from them begin too low, in a true metal by some tenths of an eV.", "The lowest plasmon is taken as the first energy at which ε₁ rises through zero with an ε₂ under 2, or under 5 if that zero is sharp. The strongest peak of energy loss can lie far higher. Over 8 eV ε₁ often grazes zero, so the plasmon can be many eV wide, and another zero could have counted. Its energy hasn't been tested against measurement."], "values": {"unscreened_plasma_energy_of_free_electrons_eV": 5.39, "least_unscreened_plasma_energy_over_polarisations_eV": 5.27, "polarisation_of_plasmon_and_onset": "none, as they are those of the mean ε", "lowest_plasmon_eV": 12.37, "interband_onset_eV": null, "reflectance_percent": {"450 nm": 49, "550 nm": 46, "633 nm": 45, "650 nm": 46}, "permittivity_at_633_nm": {"ε1": -1.2, "ε2": 10}, "dip_in_reflectance": {"wavelength_nm": 600, "reflectance_percent": 43}, "interband_ε2": {"0.5 eV": 63, "0.75 eV": 28, "1 eV": 16, "1.25 eV": 26, "1.5 eV": 12, "2 eV": 10, "3 eV": 15, "5 eV": 5.8}, "plasmonic_quality_−ε1/ε2_at_633_nm": 0.12, "colour_CIELAB": {"L*": 73, "a*": -1, "b*": -4, "C*": 4}, "sunlight_absorbed_by_an_opaque_piece_percent": 38, "daylight_through_a_10_nm_film_percent": 33, "width_of_hyperbolic_range_eV": 0.0, "absorption_of_a_small_sphere_in_water_um2_per_um3": {"400 to 700 nm": 18, "700 to 1350 nm": 7.3}, "mean_interband_ε2_from_800_to_2500_nm": 25}, "structure": {"cell": {"a": 4.502, "c": 11.582}, "sites": [["Ca", "2g", 0, 0.5, 0.2307], ["Cu", "1a", 0, 0, 0], ["Au", "1b", 0.5, 0.5, 0], ["Au", "2g", 0, 0.5, 0.6462], ["Sn", "1c", 0.5, 0.5, 0.5], ["Sn", "1d", 0, 0, 0.5], ["Sn", "2g", 0, 0.5, 0.8739]], "relaxed_in": "r²SCAN", "starting_structure": "a calculated one from the Alexandria database"}, "ground_state": {"method": "r²SCAN", "program": "dft", "energy_above_hull_meV_per_atom": 65, "magnetic_order": "none"}, "notes_on_the_results": {"notes": ["The free electrons' plasma energy is 5.39 eV (5.4 across c and 5.3 along c). The mean ε₁ first rises through zero at 2.02 eV, but with an ε₂ of 10 that is too damped to count as a plasmon. The lowest zero that is sharp, or has little loss, is the plasmon at 12.37 eV.", "Up to 8 eV, the mean ε₂ of the transitions between bands has local peaks of 26 at 1.2 eV and 15 at 2.5 eV. It is already over 1 at 0.3 eV, the lowest energy that is looked at, so no onset is given. A clear window, in which it stays under 1 just above the plasmon, is looked for only where the plasmon lies under 5 eV.", "At 633 nm, by axis, ε is −3.1 + 12i across c and 2.5 + 7.4i along c. Depending on the polarisation, it reflects 51% across c and 32% along c, a contrast of 19 points.", "Between 0.5 and 5 eV, a small sphere of it in water absorbs with its most prominent peak at 1.82 eV, where its cross-section for each volume is 19 μm² per μm³ and ε is −1.3 + 6.9i for the polarisation that absorbs most. By 5 eV that cross-section has risen further, to 89. The sphere's plasmon needs ε₁ near −3.5 and a small ε₂.", "From 1.87 eV to 2.19 eV, ε₁ is negative for one polarisation and positive for another, and that is the widest of several such stretches. But to count as hyperbolic it has to be larger in size than ε₂ in both, and no such range is 0.05 eV wide. Within that stretch it comes nearest at 1.94 eV, where ε is −3.4 + 12i across c and 2.1 + 7.3i along c."]}, "run_times": {"this_property": ["r²SCAN single point with independent-particle optics (10 atoms, 256 k-points, 128-point k-mesh for the optics, 154 bands, k·p interpolation between the k-points): 2.3 min on 4 vCPUs (AMD EPYC)."]}}